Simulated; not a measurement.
{"formula": "La3P2", "space_group": "P-3m1", "property": "optical response and colour of a metal", "method": {"name": "r²SCAN+rVV10", "program": "dft", "known_error": "In our tests on 21 metals, its reflectance near 633 nm missed the measured one by 4 percentage points in the median, but by 19 to 28 in copper, TiN and AuAl₂, and in an earlier test by 38 in VN."}, "notes": ["The spectrum is that of independent particles, without local fields or spin–orbit coupling. The free electrons' damping isn't calculated, but taken as 0.1 eV. The transitions between bands are smeared by 0.1 eV, and their lifetimes, which would smooth peaks and dips, are left out.", "A reflectance is a flat surface's at normal incidence, and the colour is that of its mirror reflection in daylight. They and ε are means over polarisations. The film is free-standing and has that mean ε, and the sunlight is AM1.5G. The sphere is far smaller than the wavelength, and a value for a range is a mean over photon energy. The dip is the lowest clear local minimum from 390 to 750 nm, and its place is only rough.", "The lowest plasmon is taken as the first energy at which ε₁ rises through zero with an ε₂ under 2, or under 5 if that zero is sharp. The strongest peak of energy loss can lie far higher. Over 8 eV ε₁ often grazes zero, so the plasmon can be many eV wide, and another zero could have counted. Its energy hasn't been tested against measurement.", "The remaining notes are on the crystal's structure and ground state.", "r²SCAN+rVV10 can give a metal moments that are too large, or that the real one lacks, and can choose the wrong order."], "structure": {"cell": {"a": 4.209, "c": 10.354}, "sites": [["La", "1a", 0, 0, 0], ["La", "2d", "1/3", "2/3", 0.3265], ["P", "2d", "1/3", "2/3", 0.8272]], "relaxed_in": "r²SCAN+rVV10", "starting_structure": "a calculated one from the Open Quantum Materials Database"}, "values": {"unscreened_plasma_energy_of_free_electrons_eV": 1.81, "least_unscreened_plasma_energy_over_polarisations_eV": 1.37, "polarisation_of_plasmon_and_onset": "across c", "lowest_plasmon_eV": 11.16, "interband_onset_eV": null, "reflectance_percent": {"450 nm": 33, "550 nm": 27, "633 nm": 19, "650 nm": 19}, "permittivity_at_633_nm": {"ε1": 3.9, "ε2": 3.6}, "dip_in_reflectance": {"wavelength_nm": 640, "reflectance_percent": 19}, "interband_ε2": {"0.5 eV": 43, "0.75 eV": 28, "1 eV": 19, "1.25 eV": 13, "1.5 eV": 9.5, "2 eV": 3.5, "3 eV": 10, "5 eV": 6.6}, "colour_CIELAB": {"L*": 58, "a*": -5, "b*": -11, "C*": 12}, "sunlight_absorbed_by_an_opaque_piece_percent": 61, "daylight_through_a_10_nm_film_percent": 58, "width_of_hyperbolic_range_eV": 0.0, "absorption_of_a_small_sphere_in_water_um2_per_um3": {"400 to 700 nm": 13, "700 to 1350 nm": 13}, "mean_interband_ε2_from_800_to_2500_nm": 21}, "ground_state": {"method": "r²SCAN+rVV10", "program": "dft", "energy_above_hull_meV_per_atom": 47, "magnetic_order": "ferromagnetic"}, "notes_on_the_results": {"notes": ["The free electrons' plasma energy is 1.81 eV (2.0 across c and 1.4 along c). The plasmon is given for light polarised across c, where the crystal conducts best. That polarisation's ε₁ first rises through zero at 0.27 eV, but with an ε₂ of 38 that is too damped to count as a plasmon. The lowest zero that is sharp, or has little loss, is the plasmon at 11.16 eV.", "Up to 8 eV, the mean ε₂ of the transitions between bands has local peaks of 43 at 0.5 eV, 9.7 at 4.2 eV and 6.1 at 6.2 eV. For light polarised across c, the ε₂ of the transitions between bands is already over 1 at 0.3 eV, the lowest energy that is looked at, so no onset is given. A clear window, in which it stays under 1 just above the plasmon, is looked for only where the plasmon lies under 5 eV.", "At 633 nm, depending on the polarisation, it reflects 20% across c and 17% along c, a contrast of 2 points by the unrounded values.", "Between 0.5 and 5 eV, a small sphere of it in water absorbs with its most prominent peak at 1.70 eV, where its cross-section for each volume is 23 μm² per μm³ and ε is −1.6 + 6.1i for the polarisation that absorbs most. By 5 eV that cross-section has risen further, to 71. The sphere's plasmon needs ε₁ near −3.5 and a small ε₂.", "From 0.58 eV to 1.02 eV, ε₁ is negative for one polarisation and positive for another, and that is the widest of several such stretches. But to count as hyperbolic it has to be larger in size than ε₂ in both, and no such range is 0.05 eV wide. Within that stretch it comes nearest at 0.88 eV, where ε is −4.9 + 22i across c and 7.1 + 30i along c.", "These are the figures of the magnetic order that is given, and can change much with that order. The plasma energy and colour can be far off if the moments are false. Local fields would change ε most for light polarised perpendicular to its layers. Its magnetic order, with its orbitals, has less symmetry than the structure, and so adds to any difference between polarisations. Domains, or warmth, would average that part out. r²SCAN+rVV10 misplaces the f levels of La, so the transitions from or to them are unreliable."]}, "run_times": {"this_property": ["r²SCAN+rVV10 single point with independent-particle optics (5 atoms, 576 k-points, 102 bands, k·p interpolation between the k-points, spin-polarised): 3.6 min on 4 vCPUs (Intel Xeon)."]}}